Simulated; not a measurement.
{"formula": "TlAgTeBr6", "space_group": "P312", "property": "refractive index and optical absorption", "method": {"name": "r²SCAN with spin–orbit coupling, by independent particles, with the shift that would give HSE06's gap without the coupling, and without excitons, local fields or phonons", "program": "dft", "known_error": "In our tests it missed 15 measured gaps of compounds of Tl, Pb or Bi by 0.4 eV on average, mostly too low, and eight refractive indices were 4% too high."}, "notes": ["Each transition is smeared by 0.1 eV, which limits how well an onset is placed.", "In our tests on five halides of Tl or Pb, HSE06's gap with the coupling was 0.4 to 1.0 eV narrower than the measured one.", "The remaining notes are on the crystal's structure and ground state.", "r²SCAN+rVV10 puts Cu's and Ag's filled d levels too high, so such a compound's gap is typically 1 to 2 eV too narrow, and can close.", "With spin–orbit coupling a gap in r²SCAN+rVV10 is usually too narrow, so it needn't be nearer the real one than the gap without."], "values": {"refractive_index_at_long_wavelengths": 2.35, "electronic_permittivity": 5.51, "refractive_index_at_589_nm": 2.68, "refractive_index_at_589_nm_by_polarisation": {"across c": 2.7, "along c": 2.63}, "birefringence_at_long_wavelengths": 0.02, "birefringence_at_589_nm": 0.066, "abbe_number": null, "onset_of_direct_absorption_at_1_per_μm_eV": 2.29, "onset_above_band_gap_eV": 0.28, "onset_of_direct_absorption_at_10_per_μm_eV": 2.64, "direct_absorption_at_589_nm_per_μm": 0, "efficiency_of_an_ideal_solar_cell_0.5_μm_thick_by_direct_absorption_percent": 14.1}, "structure": {"cell": {"a": 7.208, "c": 6.873}, "sites": [["Tl", "1a", 0, 0, 0], ["Ag", "1d", "1/3", "2/3", 0.5], ["Te", "1f", "2/3", "1/3", 0.5], ["Br", "6l", 0.3733, 0.0128, 0.7309]], "relaxed_in": "r²SCAN+rVV10", "starting_structure": "a calculated one from the Alexandria database"}, "ground_state": {"method": "r²SCAN+rVV10", "program": "dft", "energy_above_hull_meV_per_atom": 51, "magnetic_order": "none"}, "notes_on_the_results": {"notes": ["Every transition is moved up by 0.67 eV, which without the coupling would make the least direct gap 2.55 eV, as in HSE06. The coupling narrows r²SCAN's least direct gap by 0.28 eV, to 1.60 eV, which the shift makes 2.27 eV. It narrows r²SCAN's band gap by 0.34 eV, and the same change turns the 2.34 eV in HSE06 into 2.01 eV.", "The polarisations' onsets lie close together: their spread, from where one reaches 1 per μm to where all do, is 0.08 eV.", "Up to 9 eV, the mean ε₂, smoothed by 0.1 eV, has peaks of 6.3 at 3.4 eV and 6.1 at 5.0 eV.", "The mean index rises by 0.3729 from 656 to 486 nm, for an Abbe number of 4.5, which doesn't count, since the crystal absorbs at or near those wavelengths.", "Sunlight (AM1.5G) offers 14.5 mA/cm² above the band gap of 2.01 eV, of which a film 500 nm thick on a mirror, with no reflection at its front, absorbs 9.0 by direct transitions. With only the radiative loss of a perfect absorber with that gap, a film's efficiency would be 14.1%.", "Without the coupling, by the same functional and shift, absorption would reach 1 per μm at 2.56 eV, which is 0.22 eV above its band gap of 2.34 eV; the index at 589 nm would be 2.58; a film's efficiency would be 10.1%."]}, "run_times": {"this_property": ["r²SCAN single point, 2 runs (9 atoms): 11 s (4×4×4 k-mesh) and 30 s (150 k-points) on 4 vCPUs (Intel Xeon).", "r²SCAN single point with band energies, 3 runs (9 atoms, 4×4×4 k-mesh): from 17 s (bands at 27 k-points) to 28 s (bands at 54 k-points) on 4 vCPUs (Intel Xeon), summing to 73 s.", "HSE06 single point with band energies (9 atoms, 4×4×4 k-mesh, bands at 5 k-points): 74 s on 16 vCPUs (Intel Xeon).", "r²SCAN+SOC single point with band energies (9 atoms, 4×4×4 k-mesh, with a search for the band edges over many further k-points): 18 s on 16 vCPUs (Intel Xeon).", "r²SCAN+SOC single point with independent-particle optics (9 atoms, 4×4×4 k-mesh, 16×16×16 k-mesh for the optics, 198 bands): 14 min on 16 vCPUs (Intel Xeon).", "r²SCAN single point with independent-particle optics (9 atoms, 4×4×4 k-mesh, 16×16×16 k-mesh for the optics, 99 bands): 2.8 min on 16 vCPUs (Intel Xeon).", "r²SCAN single point with independent-particle optics (9 atoms, 4×4×4 k-mesh, 99 bands, k·p interpolation between the k-points): 83 s on 4 vCPUs (Intel Xeon).", "Together these used 5.1 vCPU-hours."]}}